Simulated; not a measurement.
{"formula": "GdBi", "space_group": "Fm-3m", "property": "Mössbauer parameters", "of": {"nucleus": "155Gd"}, "method": {"name": "r²SCAN+rVV10", "program": "dft", "known_error": "In our tests its isomer shifts missed 17 measured ones by 0.02 mm/s on average, of a range of 0.7."}, "notes": ["The parameters are for atoms at rest. Velocities are for the γ ray of 86.5 keV. The coupling is eQVzz, for the ground level's tabulated quadrupole moment Q of +1270 mb (Stone, IAEA, INDC(NDS)-0833, 2021).", "The isomer shift is against a source in SmPd₃, from the density at the nucleus by a straight line that is fitted to the measured shifts of 17 sites. Thirteen of those sites are in closely related silicides, and none is in an oxide. In our tests on three metals, Vzz was 0.4 to 1.6 times the measured one.", "Spin–orbit coupling is left out, which can move the gradients at and beside Gd and Bi. In our tests it moved some heavy elements' by next to nothing, and Bi's in Bi₂Se₃ by over half.", "The gradients are those of the magnetic state, whose order, uneven filling of the orbitals or slight distortion can give a site a gradient or an asymmetry that the structure's symmetry forbids."], "caution": "The crystal's structure or ground state is in some doubt; see the notes after the results.", "structure": {"cell": {"a": 6.345}, "sites": [["Gd", "4a", 0, 0, 0], ["Bi", "4b", 0.5, 0.5, 0.5]], "relaxed_in": "r²SCAN+rVV10", "starting_structure": "a calculated one from the Materials Project"}, "values": {"sites": {"Gd": {"isomer_shift_mm_per_s": 0.57, "quadrupole_coupling_mm_per_s": -0.1, "Vzz_1e21_V_per_m2": -0.24, "asymmetry": 0, "Vzz_axis": "along ⟨111⟩"}}}, "ground_state": {"method": "r²SCAN+rVV10", "program": "dft", "energy_above_hull_meV_per_atom": 0, "magnetic_order": "antiferromagnetic"}, "notes_on_the_results": {"notes": ["No hyperfine field is given, since in our tests at Eu and Gd its contact part was 3 to 8 times the whole measured field.", "The structure's symmetry would allow no gradient at Gd, but the magnetic order, or a distortion too slight to be shown, breaks that symmetry.", "The remaining notes are on the crystal's structure and ground state.", "Spin–orbit coupling takes the ground state's density of states at the Fermi level from 0.12 to 0.17 per eV per atom.", "r²SCAN+rVV10 can choose the wrong magnetic order in a metal."]}, "run_times": {"this_property": ["r²SCAN+rVV10 single point with electric field gradients, 2 runs (4 atoms, spin-polarised): 26 s (2,916 k-points) and 58 s (8,788 k-points) on 16 vCPUs."]}}